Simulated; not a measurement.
{"formula": "Ca3NiGa3Ge2", "space_group": "P-62m", "property": "Bader charges", "method": {"name": "r²SCAN, with Bader's analysis of the density", "program": "our DFT code", "known_error": "In our tests on over 100 crystals, our DFT code's and VASP's mean charges of an element differed by 0.01 e in the median, and by about 0.3 e at most, in perchlorates, where our DFT code's match a calculation with all the electrons."}, "notes": ["A Bader charge is not an oxidation state: in a salt it's usually smaller, and in an alloy it also counts how the atoms share the space.", "Our own script averages the atoms' charges, and gives any maximum of the density on a bond between two like atoms of a non-metal or metalloid to those atoms.", "Electrons between the atoms, as in an electride, count as an atom's unless the density has a maximum there."], "structure": {"cell": {"a": 6.909, "c": 4.276}, "sites": [["Ca", "3f", 0.414, 0, 0], ["Ni", "1a", 0, 0, 0], ["Ga", "3g", 0.7715, 0, 0.5], ["Ge", "2d", "1/3", "2/3", 0.5]], "relaxed_in": "r²SCAN", "starting_structure": "a calculated one from the Alexandria database"}, "values": {"mean_charges_e": {"Ca": 1.33, "Ni": -0.73, "Ga": -0.21, "Ge": -1.32}, "mean_basin_volumes_Å3": {"Ca": 13.4, "Ni": 18.8, "Ga": 20.4, "Ge": 28.3}}, "ground_state": {"method": "r²SCAN", "program": "our DFT code", "energy_above_hull_meV_per_atom": 77, "magnetic_order": "none"}, "run_times": {"this_property": ["Our DFT code, r²SCAN single point with Bader charges (9 atoms, 588 k-points): 23 s on 4 vCPUs (AMD EPYC)."]}}